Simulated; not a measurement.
{"formula": "Sr3Ga2P4", "space_group": "C2/c", "property": "point defect", "of": {"defect": "Si on Ga's site"}, "method": {"name": "HSE06 supercell at one k-point, with the atoms held where r²SCAN left them after a search in PBEsol, and corrected for its size", "program": "VASP 6.6.1, with our DFT code for the band gap and the permittivities, and pydefect 0.10.1 for the correction", "known_error": "Twenty donors' levels were 0.13 eV from measured ones on average, but the eight deeper than 0.1 eV were 0.3 off and the worst 1.2."}, "notes": ["Charges from +1 to −1 were calculated, in a supercell of 54 atoms whose images lie 10.2 Å apart. There, at one mean-value k-point, away from Γ, VASP relaxed eleven defect structures with PBEsol, and then, with r²SCAN, the best at each charge that the defect held. A relaxation stops, often at its first step in the second functional, once it is predicted to gain under 4 meV more in the first or 8 meV in the second, and that gain is counted. One that runs out of steps may have up to 50 meV left. The size correction (after Kumagai and Oba) uses a static permittivity of 14.8 to 18.5 by axis.", "Only the nearest neighbours are listed, so longer bonds may be left out.", "The remaining notes are on the crystal's structure and ground state.", "The gap in r²SCAN is typically 20 to 30% too narrow, by our tests."], "caution": "Some of these results are doubtful; see the notes after them.", "values": {"host_band_gap_eV": 1.77, "stable_charges": [1, 0, -1], "transition_levels": [{"charges": "+1/0", "above_valence_band_eV": 1.6, "below_conduction_band_eV": 0.17}, {"charges": "0/-1", "above_valence_band_eV": 1.63, "below_conduction_band_eV": 0.15}]}, "structure": {"cell": {"a": 13.201, "b": 10.219, "c": 6.661, "beta": 90.41}, "sites": [["Sr", "4e", 0, 0.1003, 0.25], ["Sr", "8f", 0.1235, 0.3712, 0.5393], ["Ga", "8f", 0.2037, 0.1205, 0.9174], ["P", "8f", 0.1194, 0.3231, 0.0224], ["P", "8f", 0.1581, 0.0817, 0.5757]], "relaxed_in": "r²SCAN", "starting_structure": "a calculated one from the Materials Project"}, "ground_state": {"method": "r²SCAN", "program": "our DFT code", "energy_above_hull_meV_per_atom": 0, "magnetic_order": "none"}, "notes_on_the_results": {"notes": ["VASP then ran HSE06 on three of the defect's structures and on the perfect cell, with the atoms held. Those are the states that were stable in r²SCAN or might become so, and the hybrid hasn't tested any other charge. The valence-band top is the perfect cell's highest level, moved by r²SCAN's step from its k-point to the true top, and the gap of 1.8 eV is HSE06's by our DFT code.", "As the Fermi level rises through the gap, the defect's charge goes from +1 to 0, then −1. (+1/0) lies 1.60 eV above the valence-band top and 0.17 eV below the conduction-band bottom. (0/−1) lies 1.63 eV above the valence-band top and 0.15 eV below the conduction-band bottom.", "Counting from the valence-band top, the study from r²SCAN's energies, in the same gap, has (+1/0) at 1.55 eV; (0/−1) at 1.59 eV.", "At a charge of +1, it has 4 P at 2.26 to 2.30 Å, where Ga had 4 P at 2.38 to 2.45 Å. At a charge of 0, with one unpaired electron and 45% of the atoms' spin on one Si, one Ga and one Sr, it has 4 P at 2.28 to 2.37 Å, where Ga had 4 P at 2.38 to 2.45 Å. At a charge of −1, it has 3 P at 2.27 to 2.30 Å, where Ga had 4 P at 2.38 to 2.45 Å (of which 1 P is now 3.15 Å away).", "The charge 0 is stable by only 0.01 eV, which is within this method's error, so it may not be stable at all.", "The remaining notes are on the crystal's structure and ground state.", "Learned potentials relaxed some other structures of this formula and put them higher, and DFT didn't calculate them, so one may still be lower."]}, "run_times": {"this_property": ["Our DFT code, r²SCAN single point (18 atoms, 24 k-points): 11 s on 4 vCPUs (AMD EPYC).", "Our DFT code, HSE06 single point with band energies (18 atoms, 36 k-points, bands at 4 k-points): 2.8 min on 32 vCPUs (AMD EPYC).", "Our DFT code, r²SCAN single point with band energies (18 atoms, 50 k-points, bands at 4 k-points): 15 s on 4 vCPUs (AMD EPYC).", "Our DFT code, r²SCAN DFPT Γ-point phonons, permittivity and Born charges with their ground state (18 atoms, 32 k-points, further k-points of its own for the field's response): 2.4 min on 16 vCPUs (AMD EPYC).", "pydefect, finite-size charge corrections, 12 runs: 3 s each on 4 vCPUs (AMD EPYC), summing to 36 s.", "Its runs, timed or not, include those on the perfect crystal, and the semilocal search for the defect's structures."]}}